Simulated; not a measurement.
{"series": "W in place of C at the dislocations of diamond", "what_changes": "the dislocation", "about": "These values are gathered from the members' own records, and the series may have further members that aren't given here. A pair of members is compared in the methods that have both. The methods disagree on it if two put it in opposite orders, each by more than any stated margin, and it's otherwise too close to tell if one is within that margin. Signs are counted likewise. A percentage is null where the mean size is within the margin. Agreement between methods doesn't show that they're right.", "quantities": [{"quantity": "the binding energy at the best place found, with the Fermi level at mid-gap unless a note says otherwise, in eV (positive for attraction)", "methods_and_checks": ["Plane-wave PAW DFT, on periodic arrays of dislocations 1 to 4 nm apart. r²SCAN relaxed the structures, and the other methods are single points. This kind of calculation missed its small check against measurements. In Si, r²SCAN binds neutral O 44% and neutral B 90% more strongly than measured, and neutral Au 53% more weakly, though measurements average over sites. A weaker check of sites, mostly against images of nitride alloys, passed with 9 of 10: in eight cases in GaN, AlN and diamond (four from one experiment) r²SCAN puts the solute on the observed side of the core, as its size alone would, and in GaN it picks the dislocation that gathers more Al, but not the one that gathers more Mg. Binding energies in other hosts, and the charge levels, are unchecked."], "members": [{"member": "30° Shockley partial", "note": "Its charge is −1 at the core and 0 in the perfect crystal.", "r²SCAN": 5.49, "HSE06": 5.31, "dielectric-dependent r²SCAN hybrid": 5.38}, {"member": "90° Shockley partial (double period)", "r²SCAN": 5.81, "HSE06": 5.7, "dielectric-dependent r²SCAN hybrid": 5.69}, {"member": "Frank partial of interstitial type", "r²SCAN": 8.08, "HSE06": 8.11, "dielectric-dependent r²SCAN hybrid": 8.03}, {"member": "perfect 60° dislocation (glide set)", "note": "Its charge is −1 at the core and 0 in the perfect crystal.", "r²SCAN": 8.42, "HSE06": 8.27, "dielectric-dependent r²SCAN hybrid": 8.42}, {"member": "Lomer edge dislocation", "note": "Its record lists doubts.", "r²SCAN": 7.89, "HSE06": 7.97, "dielectric-dependent r²SCAN hybrid": 8.06}], "agreement": {"margin": 0.03, "all methods": {"on_each_member's_sign": {"agree": 5, "disagree": 0}, "on_each_pair's_order": {"agree": 9, "disagree": 0, "too_close_to_tell": 1}}, "HSE06 against r²SCAN": {"on_each_member's_sign": {"agree": 5, "disagree": 0}, "on_each_pair's_order": {"agree": 10, "disagree": 0}, "mean_difference": -0.066, "mean_absolute_difference_as_percent_of_the_mean_size": 1.5, "mean_absolute_difference_in_changes_between_members_as_percent_of_their_mean_size": 8.6}, "dielectric-dependent r²SCAN hybrid against r²SCAN": {"on_each_member's_sign": {"agree": 5, "disagree": 0}, "on_each_pair's_order": {"agree": 9, "disagree": 0, "too_close_to_tell": 1}, "mean_difference": -0.022, "mean_absolute_difference_as_percent_of_the_mean_size": 1.3, "mean_absolute_difference_in_changes_between_members_as_percent_of_their_mean_size": 8.5}}}]}